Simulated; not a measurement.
{"formula": "KAsO3", "space_group": "P-1", "property": "elastic stiffness", "method": {"name": "r²SCAN, from the stresses under strains of about 1% with the atoms relaxed, at 0 K", "program": "dft", "known_error": "In our tests of r²SCAN on semiconductors and insulators without moments, the bulk modulus was typically 6% from the measured one (167 crystals), and the shear modulus 4%, mostly too high (57)."}, "notes": ["The constants are the independent ones, in Voigt's notation, with x along a and y in the plane of a and b.", "The first three moduli are a polycrystal's, as Hill's means of Reuss's and Voigt's bounds, and they give the sound speeds and the Debye temperature. The hydrostatic bulk modulus is a single crystal's, in the limit of zero pressure. The minimum conductivity is Cahill's estimate of what vibrations alone would carry in the same solid fully disordered, at high temperature, and isn't the crystal's.", "An elastically stable crystal can still have unstable vibrations.", "The remaining notes are on the crystal's structure and ground state.", "The gap in r²SCAN is typically 20 to 30% too narrow, by our tests."], "caution": "Some of these results are doubtful; see the notes after them.", "structure": {"cell": {"a": 7.573, "b": 7.58, "c": 10.319, "alpha": 85.38, "beta": 68.82, "gamma": 73.02}, "sites": [["K", "2i", 0.0897, 0.3977, 0.1609], ["K", "2i", 0.2451, 0.2617, 0.4985], ["K", "2i", 0.2703, 0.949, 0.837], ["As", "2i", 0.1687, 0.8604, 0.2059], ["As", "2i", 0.2698, 0.7631, 0.4765], ["As", "2i", 0.4751, 0.4794, 0.7983], ["O", "2i", 0.0013, 0.7493, 0.2433], ["O", "2i", 0.1143, 0.6407, 0.5442], ["O", "2i", 0.1445, 0.0416, 0.1091], ["O", "2i", 0.1922, 0.9268, 0.3588], ["O", "2i", 0.2409, 0.5401, 0.8941], ["O", "2i", 0.3327, 0.8797, 0.5708], ["O", "2i", 0.4099, 0.7139, 0.122], ["O", "2i", 0.403, 0.3653, 0.2376], ["O", "2i", 0.4987, 0.6267, 0.3581]], "relaxed_in": "r²SCAN", "starting_structure": "a measured one from the Crystallography Open Database"}, "values": {"bulk_modulus_GPa": 23.1, "shear_modulus_GPa": 10.3, "young_modulus_GPa": 27.0, "poisson_ratio": 0.31, "elastically_stable": true, "elastic_constants_GPa": {"C11": 44.6, "C12": 14.7, "C13": 9.7, "C22": 45.3, "C23": 8.5, "C33": 56.1, "C44": 5.4, "C55": 7.2, "C66": 13.1, "C14": -1.7, "C15": -1.2, "C16": -4.7, "C24": 0.1, "C25": 1.5, "C26": -1.9, "C34": -1.4, "C35": 2.0, "C36": 0.6, "C45": 2.9, "C46": -1.2, "C56": -1.7}, "density_g_per_cm3": 3.06, "hydrostatic_bulk_modulus_GPa": 22.6, "bulk_modulus_bounds_GPa": [22.6, 23.5], "shear_modulus_bounds_GPa": [8.0, 12.7], "universal_anisotropy_index": 3.0, "bulk_over_shear_modulus": 2.23, "young_moduli_along_x_y_z_GPa": [36.5, 39.5, 51.6], "linear_compressibilities_along_x_y_z_per_TPa": [15.7, 15.0, 13.4], "longitudinal_sound_speed_km_per_s": 3.47, "transverse_sound_speed_km_per_s": 1.84, "mean_sound_speed_km_per_s": 2.06, "debye_temperature_K": 235, "minimum_lattice_thermal_conductivity_W_per_m_K": 0.59}, "ground_state": {"method": "r²SCAN", "program": "dft", "energy_above_hull_meV_per_atom": 0, "magnetic_order": "none"}, "notes_on_the_results": {"notes": ["The crystal is so anisotropic that its polycrystal's shear modulus, and what follows from that, is only a rough guide."]}, "run_times": {"this_property": ["r²SCAN relaxation in a fixed cell for the elastic constants, 10 runs (30 atoms, 48 k-points): from 24 s (4 steps) to 81 s (6 steps) on 16 vCPUs, summing to 8.1 min.", "r²SCAN relaxation in a fixed cell for the elastic constants, 3 runs (30 atoms, 48 k-points): from 82 s (5 steps) to 88 s (6 steps) on 4 vCPUs, summing to 4.3 min.", "Together these used 2.4 vCPU-hours."]}}